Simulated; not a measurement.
{"what": "The least recoil energy that knocks O off a surface, as in sputtering and in the ion step of plasma atomic layer etching", "surface": "fluorinated monoclinic HfO₂(001), with 7.6 bridging F per nm²", "kick": "It's given to the O atom, 25° from the outward normal, towards one azimuth that was drawn at random from those with no atom straight ahead.", "series": "Other records change the material, its ending, the modifier, its coverage, the kicked atoms or the angle.", "method": "Born–Oppenheimer molecular dynamics in plane-wave PAW DFT, with r²SCAN in VASP, a cutoff of 400 eV and no dipole correction. It has Γ alone, Gaussian smearing of 0.08 eV, whose free energy it follows, and the PAW files F, Hf_pv and O.", "search": "The kicked atoms are given one common velocity, and the rest start still, at 0 K. Velocity Verlet moves them on VASP's forces, with no thermostat and a time step that keeps each move under about 0.1 Å. As bonds stretch, the electrons are solved again from spin-polarised starts, and a lower state is taken. A trial near the threshold then goes back to about where that state became the lower. The energy that it still gains is added to the outward motion of the kicked atoms and their ligands. A trial ends once the leading atom has turned back, or has come clear, with whatever it carries, by 2.5 Å more than the covalent radii's sum and at least 4 Å, or by 0.8 Å less once it's over the whole slab and pulled by under 0.2 eV/Å. One that does neither in 1.6 ps or 700 steps, or that nears the slab's next image, counts as not leaving. One that is clear counts as leaving if it has energy to spare. That is its kinetic energy along the normal, less the binding that remains and the numerical drift of the total energy, of which a hot molecule, or one with atoms that weren't kicked, is charged only its rise's share. The binding comes from the slab and the fragment calculated apart, each neutral and as it stands. Kicks are tried until one that takes it off and one that doesn't lie within 6%. That assumes that a stronger kick never does less, which can fail where the atom runs into others or can take them with it. Where that seemed likely, a weaker kick was tried too.", "limits": "This is one site and one direction, and counts only the first flight. What leaves is taken to be neutral, and the electrons stay in their lowest state that was found. Their total spin is free to change, which a real flight may be too quick for, and would then cost more. There are no vibrations, which would spread the threshold, and no spin–orbit coupling, which would lower it for a heavy open-shell atom. It isn't the ion energy at which sputtering begins, since an ion passes on only part of its energy, and that has to be turned outwards.", "check_against_measurements": "Three thresholds in r²SCAN were checked against electron-beam damage. A threshold's largest part is the energy to free an atom, which was checked by 24 elements' cohesive energies, without zero-point or spin–orbit terms. In r²SCAN those are a mean of 0.36 eV (6%) off, and the differences between elements 0.51 eV (25%), of which 94% have the right sign. The three thresholds meet the marks that were set beforehand, and those differences miss theirs, of 20%. Neither check has a surface of this sort, so it's unchecked.", "slab": "Hf₃₂F₁₆O₅₆, over 106 Å². The slab was cut from the bulk crystal, with 4 trilayers, of which the lowest is held. Water was split on it, at places that were sought with the learned potential PET-MAD and ranked in r²SCAN+rVV10, and each OH was then replaced by F. Its back has the same ending, which is held too. A form in which half of the F have changed places with O is lower by about 0.01 eV for each F. A search found a rearranged form of the unmodified surface that r²SCAN+rVV10 puts 0.20 eV a cell lower, which wasn't used. Its lattice is r²SCAN+rVV10's, from our DFT code. Its free atoms were relaxed in r²SCAN in VASP, to a largest force of 0.04 eV/Å.", "threshold_in_r²SCAN": {"eV": 12.8, "between_eV": [12.43, 13.11], "found": "where the spare energy vanishes, by interpolation", "the_O_leaves_just_above_it_as": "O", "ratio_to_the_frozen_removal_energy": 1.31, "note": "After a kick of 12.43 eV, O comes clear, but too slowly along the normal to get away. It then still has 1.8 eV of sideways motion, and wasn't followed further, so it might bounce off, and a kick under this threshold remove it in the end."}, "the_kicked_atoms": {"about": "In r²SCAN, before the kick. Bonds are judged by distance, up to 1.25 times the covalent radii's sum, but none is counted between a compound's cations, and only one for an H on a non-metal. Bader's charges scatter by about 0.1 e between like atoms.", "kicked_mass_Da": 16.0, "depth_of_the_O_under_the_highest_atom_Å": 0.21, "bonds_to_the_rest_Å": {"O–Hf": [1.92, 1.95]}, "Bader_charges_e": {"the_kicked_O": -1.17, "mean_of_the_atoms_that_hold_it": {"Hf": 2.65}}, "the_slab's_gap_on_these_k_points_eV": 4.82}, "frozen_removal_energy": {"about": "The energy to take the kicked atoms far away with every atom frozen, theirs and the slab's, as single points on the r²SCAN structure. The slab and the free atoms are each neutral, and each the lowest that a few starting spins led to. The other methods start from r²SCAN's electronic states, and only rVV10 has long-range dispersion. Nothing relaxes, so it's more than a desorption energy.", "eV": {"r²SCAN": 9.79, "r²SCAN+rVV10": 9.86, "PBEsol": 10.14, "RPBE": 9.17, "HSE06": 9.47}, "the_methods": "agree that it costs energy", "spread_eV": 0.97, "spread_%_of_r²SCAN's": 9.9, "moments_in_r²SCAN_μB": {"free O": 2, "the slab that is left": 0.0}}, "trials_in_r²SCAN": [{"kick_eV": 12.43, "outcome": "O comes clear, but would fall back", "after_fs": 71, "steps_calculated": 61, "highest_rise_Å": 3.1, "kinetic_energy_along_the_normal_eV": 0.18, "binding_that_remains_eV": 0.45, "spare_eV": -0.31, "gained_by_changes_of_spin_state_eV": 0.03, "drift_of_the_total_energy_%_of_the_kick": 0.3}, {"kick_eV": 13.11, "outcome": "O leaves", "after_fs": 67, "steps_calculated": 76, "highest_rise_Å": 3.47, "kinetic_energy_along_the_normal_eV": 0.63, "binding_that_remains_eV": 0.34, "spare_eV": 0.22, "gained_by_changes_of_spin_state_eV": 0.07, "drift_of_the_total_energy_%_of_the_kick": 0.6}, {"kick_eV": 13.9, "outcome": "O leaves", "after_fs": 60, "steps_calculated": 62, "highest_rise_Å": 3.65, "kinetic_energy_along_the_normal_eV": 1.25, "binding_that_remains_eV": 0.31, "spare_eV": 0.9, "gained_by_changes_of_spin_state_eV": 0.05, "drift_of_the_total_energy_%_of_the_kick": 0.3}, {"kick_eV": 15.45, "outcome": "O leaves", "after_fs": 47, "steps_calculated": 51, "highest_rise_Å": 3.59, "kinetic_energy_along_the_normal_eV": 2.56, "binding_that_remains_eV": 0.36, "spare_eV": 2.15, "gained_by_changes_of_spin_state_eV": 0.32, "drift_of_the_total_energy_%_of_the_kick": 0.4}], "the_slowest_flight_that_left": {"about": "In r²SCAN, after the kick of 13.11 eV. The rise, the kinetic energy and the pull are along the normal, for the centre of mass of the kicked atoms with any ligands that hung on them, less any that have broken away. Their moment is that within the PAW spheres, which hold only part of it.", "columns": ["fs", "rise_Å", "kinetic_energy_eV", "the_cell's_potential_energy_eV", "pull_back_eV_per_Å", "moment_μB"], "rows": [[5.13, 0.57, 8.89, 1.99, 5.58, 0.0], [10.07, 1.03, 6.01, 4.72, 6.36, 0.0], [16.87, 1.54, 3.48, 6.91, 3.64, 0.72], [25.85, 2.05, 2.11, 8.15, 2.24, 1.01], [37.25, 2.55, 1.21, 9.12, 1.33, 1.14], [51.47, 3.03, 0.77, 9.75, 0.54, 1.27]], "hardest_pull_eV_per_Å": 6.4, "at_a_rise_of_Å": 0.88, "as_O_comes_clear": {"angle_from_the_normal_deg": 61, "kinetic_energy_of_its_sideways_motion_eV": 2.15, "kinetic_energy_of_the_slab_eV": 0.4, "largest_move_of_an_atom_of_the_slab_Å": 0.23}}, "least_energy_of_a_particle_that_could_give_the_kick": {"about": "By the kinematics of one elastic head-on collision, from the r²SCAN threshold. They hold only for one direct hit from behind the atom, as by an electron that has crossed a thin foil, and aren't thresholds for a plasma's ions.", "an_ion_eV": {"He": 20.0, "Ne": 13.0, "Ar": 15.7, "Kr": 23.8, "Xe": 33.1}, "an_electron_keV": 86.3}, "tests_of_the_method": {"The frozen removal energy in r²SCAN on a shifted 2×2 mesh": {"eV": 9.81, "difference_eV": 0.02, "difference_%": 0.2}, "The frozen removal energy in r²SCAN with harder or semicore PAW files at 600 eV": {"eV": 9.69, "difference_eV": -0.1, "difference_%": -1.0}}, "structure": {"about": "In Å, with atoms counted from 0.", "cell": [[10.179, 0.0, 0.0], [0.0, 10.368, 0.0], [0.0, 0.0, 24.4]], "symbols": ["F", "F", "F", "F", "O", "O", "O", "O", "F", "F", "F", "F", "Hf", "Hf", "Hf", "Hf", "Hf", "Hf", "Hf", "Hf", "O", "O", "O", "O", "O", "O", "O", "O", "O", "O", "O", "O", "O", "O", "O", "O", "Hf", "Hf", "Hf", "Hf", "Hf", "Hf", "Hf", "Hf", "O", "O", "O", "O", "O", "O", "O", "O", "O", "O", "O", "O", "O", "O", "O", "O", "Hf", "Hf", "Hf", "Hf", "Hf", "Hf", "Hf", "Hf", "O", "O", "O", "O", "O", "O", "O", "O", "O", "O", "O", "O", "O", "O", "O", "O", "Hf", "Hf", "Hf", "Hf", "Hf", "Hf", "Hf", "Hf", "F", "F", "F", "F", "O", "O", "O", "O", "F", "F", "F", "F"], "positions": [[4.031, 1.17, 2.0], [4.032, 6.354, 2.0], [9.121, 1.17, 2.0], [9.121, 6.354, 2.0], [4.256, 8.927, 2.235], [9.346, 8.927, 2.235], [4.256, 3.742, 2.235], [9.346, 3.743, 2.235], [6.488, 6.151, 2.609], [6.487, 0.966, 2.609], [1.398, 0.966, 2.609], [1.398, 6.151, 2.609], [8.123, 10.096, 3.149], [8.124, 4.912, 3.149], [3.034, 10.096, 3.149], [3.034, 4.912, 3.149], [0.0, 7.572, 3.374], [0.001, 2.387, 3.374], [5.09, 7.572, 3.374], [5.09, 2.387, 3.374], [6.765, 3.53, 3.748], [1.676, 8.714, 3.748], [1.676, 3.53, 3.748], [6.765, 8.714, 3.748], [8.695, 6.424, 4.466], [3.606, 1.24, 4.466], [8.695, 1.24, 4.466], [3.606, 6.424, 4.466], [9.116, 9.081, 4.772], [4.026, 9.08, 4.772], [9.116, 3.896, 4.772], [4.026, 3.896, 4.772], [5.937, 6.788, 5.261], [5.937, 1.603, 5.261], [0.847, 6.788, 5.261], [0.847, 1.603, 5.261], [2.455, 2.775, 5.661], [2.455, 7.959, 5.66], [7.545, 2.775, 5.66], [7.545, 7.959, 5.66], [9.798, 5.414, 6.113], [9.798, 0.23, 6.113], [4.709, 5.414, 6.113], [4.709, 0.23, 6.113], [1.268, 4.217, 6.449], [6.357, 4.217, 6.449], [1.268, 9.401, 6.449], [6.357, 9.401, 6.449], [8.232, 6.509, 7.042], [8.232, 1.325, 7.043], [3.143, 6.509, 7.043], [3.143, 1.325, 7.043], [3.614, 3.846, 7.347], [3.614, 9.03, 7.347], [8.704, 3.846, 7.347], [8.704, 9.03, 7.347], [0.397, 0.952, 7.949], [5.487, 0.952, 7.949], [5.487, 6.136, 7.949], [0.397, 6.136, 7.949], [2.049, 4.94, 8.28], [2.049, 10.124, 8.28], [7.139, 4.939, 8.28], [7.139, 10.124, 8.28], [9.386, 7.585, 8.732], [9.386, 2.401, 8.732], [4.297, 7.585, 8.732], [4.297, 2.401, 8.732], [0.824, 8.743, 9.12], [0.824, 3.559, 9.12], [5.914, 8.743, 9.12], [5.913, 3.559, 9.12], [2.722, 6.458, 9.623], [7.812, 6.458, 9.623], [2.722, 1.273, 9.623], [7.812, 1.274, 9.623], [3.157, 9.112, 9.92], [8.246, 3.928, 9.92], [3.157, 3.928, 9.92], [8.246, 9.112, 9.92], [5.063, 1.662, 10.661], [10.152, 1.663, 10.661], [10.153, 6.847, 10.661], [5.063, 6.847, 10.661], [6.748, 7.967, 11.01], [6.748, 2.783, 11.01], [1.659, 7.967, 11.01], [1.658, 2.783, 11.01], [3.708, 0.272, 11.246], [3.708, 5.456, 11.246], [8.798, 0.272, 11.246], [8.797, 5.456, 11.246], [0.27, 4.223, 11.743], [5.36, 9.408, 11.744], [0.27, 9.407, 11.743], [5.36, 4.223, 11.743], [2.487, 6.626, 12.159], [7.577, 6.626, 12.158], [2.487, 1.442, 12.158], [7.577, 1.441, 12.158], [7.804, 9.194, 12.373], [7.804, 4.01, 12.373], [2.715, 9.194, 12.372], [2.714, 4.01, 12.373]], "held_atoms": [0, 1, 2, 3, 4, 5, 6, 7, 8, 9, 10, 11, 12, 13, 14, 15, 16, 17, 18, 19, 20, 21, 22, 23, 24, 25, 26, 27], "kicked_atoms": [98], "direction_of_the_kick": [0.405, -0.12, 0.906], "moves_of_over_0.2_Å_by_the_end_of_the_trial_at_13.11_eV": {"Hf 88": [0.03, 0.06, 0.22], "O 98": [3.31, -1.29, 3.47], "F 102": [-0.12, 0.17, 0.1]}}, "run_times": ["r²SCAN relaxation in VASP (104 atoms): 489 s on 32 vCPUs (AMD EPYC).", "single point in VASP (r²SCAN), 10 runs (103 to 104 atoms): 113 to 933 s each on 32 vCPUs (AMD EPYC, Intel Xeon).", "single points of a free atom or molecule in VASP, in several spin states (r²SCAN), 2 runs (1 atoms): 37 to 46 s each on 16 vCPUs (AMD EPYC).", "a leg of a r²SCAN trajectory in VASP, 12 runs (104 atoms): 1,828 to 5,141 s each on 32 vCPUs (AMD EPYC).", "single points in VASP (r²SCAN, r²SCAN+rVV10, PBEsol, RPBE), 2 runs (103 to 104 atoms): 178 to 193 s each on 32 vCPUs (AMD EPYC).", "single points of a free atom or molecule in VASP, in several spin states (r²SCAN, r²SCAN+rVV10, PBEsol, RPBE) (1 atoms): 45 s on 16 vCPUs (AMD EPYC).", "r²SCAN single point in VASP, with Bader's charges by critic2 (104 atoms): 116 s on 32 vCPUs (AMD EPYC).", "single points in VASP (r²SCAN, HSE06), 2 runs (103 to 104 atoms): 668 to 737 s each on 32 vCPUs (AMD EPYC).", "single points of a free atom or molecule in VASP, in several spin states (r²SCAN, HSE06) (1 atoms): 55 s on 16 vCPUs (AMD EPYC)."]}